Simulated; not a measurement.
{"formula": "RbAgRhF6", "space_group": "P312", "property": "band gap", "method": {"name": "HSE06, without phonons or spin–orbit coupling", "program": "dft", "known_error": "In our one test on a magnet of a 4d or 5d metal HSE06's gap was about 2 eV wider than the measured one, and in 44 magnetic insulators of 3d metals it missed by 0.7 eV on average."}, "notes": ["The least direct gap is taken within one spin.", "HSE06's band edges were sought on its k-mesh, at points where the ground state's bands lie at or near their edges, and where its own levels pointed to a narrower gap. So a place that symmetry doesn't fix is usually taken from those bands, and is only rough.", "An atomic sphere holds only a third to three quarters of a 4d or 5d ion's spin.", "Coordinates of k are in the reciprocal axes of the conventional cell.", "The remaining notes are on the crystal's structure and ground state.", "r²SCAN can choose the wrong magnetic order, or give one to a crystal that really has none."], "caution": "The crystal's structure or ground state is in some doubt; see the notes after the results.", "values": {"band_gap_eV": 1.46, "gap_type": "indirect", "valence_top_at": "near k = (0.66, −0.33, 0.02)", "conduction_bottom_at": "Γ", "least_direct_gap_eV": 1.51, "least_direct_gap_at": "Γ", "sizes_of_the_largest_moments_within_atomic_spheres_μB": {"Rh": 0.63}}, "structure": {"cell": {"a": 5.913, "c": 5.621}, "sites": [["Rb", "1a", 0, 0, 0], ["Ag", "1d", "1/3", "2/3", 0.5], ["Rh", "1f", "2/3", "1/3", 0.5], ["F", "6l", 0.4005, 0.0601, 0.6923]], "relaxed_in": "r²SCAN", "starting_structure": "a calculated one from the Alexandria database"}, "ground_state": {"method": "r²SCAN", "program": "dft", "energy_above_hull_meV_per_atom": 34, "band_gap_eV": 0.07, "magnetic_order": "ferromagnetic", "kind_of_order_is_decided_in_this_method": false}, "notes_on_the_results": {"notes": ["Both edges belong to the minority spin.", "The remaining notes are on the crystal's structure and ground state.", "The magnetic order is undecided, since the lowest states are too close to rank with confidence.", "The Rh ions lie on a symmetry axis and, by a rough count from the net moment, may have their d level partly filled. Uniform strains that split it led to no clearly lower state, but no run started from a Jahn–Teller distortion that alternates from ion to ion. So r²SCAN could have missed a gap that needs such a distortion, or an order of the orbitals or charges.", "The ground state leaves out spin–orbit coupling, which is strong on Rh, and can change or remove the moments, and with them the order and any gap."]}, "run_times": {"this_property": ["HSE06 single point with band energies, 2 runs (9 atoms, 4×4×4 k-mesh, spin-polarised): 36 s (bands at 3 k-points) and 64 s (bands at 2 k-points) on 16 vCPUs (Intel Xeon)."]}}